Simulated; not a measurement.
{"property": "hyperfine couplings of a paramagnetic defect, as ESR and ENDOR would see them", "host": "α-Al₂O₃", "formula": "Al2O3", "defect": "F on a site of O next to La on a site of Al", "symbol": "F_O–La_Al", "charge": 0, "spin_S": "1/2", "method": "Every coupling is calculated by DFT, and not measured, in the plane-wave PAW program VASP 6.6.1 (a patched build), with the tensors as in Szász, Hornos, Marsman and Gali (Phys. Rev. B 88, 075202). Each is under its method's name: the screened hybrid HSE06; DD-PBE0, an unscreened hybrid with a share of 1/ε∞ = 0.322 of exact exchange (with ε∞ from r²SCAN in our DFT code); the meta-GGA r²SCAN; or the GGA PBEsol. With less exact exchange a trapped carrier tends to spread further. The cell has 190 sites, on r²SCAN's lattice from our DFT code, with the Γ point alone, a cutoff of 400 eV and the PAW files Al_GW, F, La_GW and O. The starting structure and the spin came from an earlier search over sites, shapes and spins, in r²SCAN and HSE06 in our DFT code. HSE06 relaxed it at that spin, aiming at forces under 0.05 eV/Å. Each method was then made self-consistent at that one structure and spin, from HSE06's orbitals. The contact term includes VASP's perturbative term for the core's polarisation at F and O, which VASP finds with a GGA's potential in every method. It leaves out the frozen core's polarisation at Al and La. No quadrupole coupling is given for La, as the field gradient there depends too much on the PAW file or on spin–orbit coupling. The calculation is scalar-relativistic, with no spin–orbit coupling, and so has no g shift and no orbital term. It has no vibrations either. Nuclear spins, moments and abundances are from EasySpin's table, after Stone (IAEA INDC(NDS)-0658 and 0650).", "lab_check": "For nuclei other than transition-metal guests' own, the method passed its check against 73 measured couplings of 45 centres: HSE06's median error in a coupling's size was 7%, with 65 within 30%. DD-PBE0's was 7%, r²SCAN's 10% and PBEsol's 19%. HSE06's median error in 16 measured quadrupole couplings' sizes was 8%, and 58 of 71 centres had the point group of their source's model. Signs weren't checked, and many of the measured values were read from abstracts or from others' tables. Another 8 measured centres have no finished calculation.", "known_error": "In tests in HSE06 on a few centres, the largest coupling of the atom with the most spin changed by up to 7% in a cell twice as large (5 centres, in SiC, AlN, Si₃N₄ and HfO₂), by up to 3% with a higher cutoff and finer grids (9 centres), and by under 1% when relaxed further (10). In the first two of those tests, weaker couplings changed by up to 11% and 6%. All of those were at the Γ point. For five more centres in smaller cells of InGaZnO₄, In₂O₃ and ZnO, three of them at a mean-value point, the higher cutoff and finer grids changed none by over 4%. In narrower gaps the spin reaches further, and the errors are larger: for Se⁺ in Si, in PBEsol, 512 sites on a mesh changed the nearest Si's coupling by about 20%, and a weaker one by over a factor of two. Each PAW file was tested on a few small radicals or free ions, against all-electron X2C in PySCF in the same functional, with the coupling's operator by our own code. Each isotope below has VASP's error in a for the worst test with s-like spin, and for the worst with pure p or d spin, whose a comes from polarisation alone, where there was such a test. Those errors are percentages of the all-electron HSE06 value, and a positive one lies on the side away from zero. With p or d spin, much of r²SCAN's and PBEsol's difference from HSE06 in a is this error in the core's treatment, so b and the atoms' spins compare the functionals more fairly. The field gradients weren't tested in that way. Quadrupole couplings of B, Zn, Ga, Ge and In may be somewhat off. Searching 61 defects again, with three times the random moves, found a lower state at 7 of their 183 stable charges (4%).", "definitions": "Couplings are for H = S·A·I, with the state's whole spin S, and include the sign of the isotope's magnetic moment. The isotropic part a is the contact term. The axial part b is half of the dipolar principal value of largest size, so an axial tensor has a + 2b along its axis and a − b across it. At g = 2, 28.0 MHz splits a line by 1 mT. Vzz is the electric field gradient's principal value of largest size, and η is |Vxx − Vyy|/|Vzz|. In the methods other than HSE06, b and Vzz are from the principal values whose axes lie nearest to HSE06's. An atom's spin is the net spin, in electrons, of all the space that is nearer to it than to any other atom, so a vacancy's is shared among its neighbours. The parts by angular momentum are those within its PAW sphere, which misses much of a diffuse orbital and can take in some of a neighbour's. Places are in Å from the defect's middle. They and the axes are in the Cartesian frame of the primitive cell below. A small v is a vacancy.", "notes": ["In the search this charge was never the lowest, at any Fermi level in the gap, so it would be seen only out of equilibrium, as after light or irradiation.", "The quadrupole coupling of Al may be somewhat too small, through its PAW file."], "structure_in_HSE06": {"in_words": "One La lies 0.64 Å from a 6-fold site of Al, with 9 O at 2.15 to 3.05 Å and 1 F at 2.22 Å. One F lies between the sites, with 2 Al at 1.75 to 2.24 Å, 2 O at 2.20 to 2.26 Å and 1 La at 2.22 Å. A 4-fold site of O is empty, 1.55 Å from the La and 1.03 Å from the F. Those two atoms are 2.22 Å apart.", "atoms_as_element_x_y_z_spin": ["La 0.45 -1.14 -0.02 0.19", "F -0.08 1.00 0.26 0.13", "Al 0.64 1.74 -1.15 0.01", "Al -1.87 0.15 -1.60 0.33", "Al -1.96 0.21 1.19 0.05", "O -0.42 -3.09 -0.27 0.01", "O 2.61 -1.11 -0.27 0.01", "O -1.19 1.68 2.04 0.00", "O -0.19 3.18 -0.29 0.00", "O 2.28 1.44 -0.27 0.00", "O 1.38 0.07 2.01 0.00", "O -1.01 -1.15 1.97 0.00", "O -2.56 1.42 -0.20 0.03", "O -2.59 -1.16 -0.23 0.07", "O 1.26 -2.56 1.97 0.01"]}, "spin_on_all_atoms_by_element": {"HSE06": {"Al": 0.42, "F": 0.13, "La": 0.19, "O": 0.27}, "DD-PBE0": {"Al": 0.42, "F": 0.13, "La": 0.19, "O": 0.27}, "r²SCAN": {"Al": 0.41, "F": 0.12, "La": 0.21, "O": 0.26}, "PBEsol": {"Al": 0.4, "F": 0.12, "La": 0.2, "O": 0.28}}, "isotopes": {"¹⁹F": {"I": "1/2", "γ/2π_MHz/T": 40.078, "natural_abundance_percent": 100.0, "tests_on_radicals": {"with s-like spin": {"all_electron_a_in_HSE06_MHz": 999, "VASP's_error_percent": {"HSE06": -1, "r²SCAN": 7, "PBEsol": 0}}, "with pure p spin": {"all_electron_a_in_HSE06_MHz": 153, "VASP's_error_percent": {"HSE06": 32, "r²SCAN": 205, "PBEsol": 59}}, "VASP's_error_in_b_in_HSE06_percent": 1}}, "¹³⁹La": {"I": "7/2", "γ/2π_MHz/T": 6.061, "Q_barn": 0.2, "natural_abundance_percent": 99.91, "tests_on_radicals": {"with pure d spin": "none", "with s-like spin": {"all_electron_a_in_HSE06_MHz": 2920, "VASP's_error_percent": {"HSE06": -8, "r²SCAN": -11, "PBEsol": -17}}, "VASP's_error_in_b_in_HSE06_percent": -2}}, "²⁷Al": {"I": "5/2", "γ/2π_MHz/T": 11.103, "Q_barn": 0.1466, "natural_abundance_percent": 100.0, "tests_on_radicals": {"with s-like spin": {"all_electron_a_in_HSE06_MHz": 640, "VASP's_error_percent": {"HSE06": -1, "r²SCAN": -5, "PBEsol": 0}}, "with pure p spin": {"all_electron_a_in_HSE06_MHz": -118, "VASP's_error_percent": {"HSE06": 4, "r²SCAN": 11, "PBEsol": -4}}, "VASP's_error_in_b_in_HSE06_percent": 0}}, "¹⁷O": {"I": "5/2", "γ/2π_MHz/T": -5.774, "Q_barn": -0.0256, "natural_abundance_percent": 0.038, "tests_on_radicals": {"with s-like spin": {"all_electron_a_in_HSE06_MHz": -275, "VASP's_error_percent": {"HSE06": 3, "r²SCAN": 15, "PBEsol": 6}}, "with pure p spin": {"all_electron_a_in_HSE06_MHz": -58.8, "VASP's_error_percent": {"HSE06": 5, "r²SCAN": 69, "PBEsol": 19}}, "VASP's_error_in_b_in_HSE06_percent": 2}}}, "about_the_shells": "No symmetry was imposed on the runs. The approximate point group has those of the crystal's operations that keep the nearby atoms within 0.07 Å (0.2 Å in a flexible network, if its bonds match), and the main spins and their couplings within 15%, in HSE06 or on a mesh if one was run. Spins and tensors are averaged over it, since the supercell and its k-point often have less symmetry than the defect. Where they split like nuclei by more than that, the group found is too low. A shell is the nuclei of one element that lie about as far from the defect's middle and whose principal values match within about 5% of the largest, by symmetry or by chance. Its values are their mean, and its place, neighbours and axis are those of one of them. Only the defect's own atoms, those with the most spin and the most strongly coupled are given, and none that lies nearly as close to the defect's image in the next cell. The values are for one frozen structure, whose spin can be gathered on fewer atoms than ESR finds. A real centre that hops or tunnels between like distortions shows their average, and one on another of the host's sites may differ.", "approximate_point_group": "C1", "shells": [{"nucleus": "¹⁹F", "count": 1, "role": "the defect's own", "place_Å": "-0.08 1.00 0.27", "from_the_nearest_atom_with_the_most_spin_Å": 2.72, "neighbours": "1 Al at 1.75 Å and 1 La at 2.22 Å", "spin_on_each_atom": {"HSE06": 0.126, "DD-PBE0": 0.127, "r²SCAN": 0.123, "PBEsol": 0.118}, "spin_in_its_sphere_in_HSE06": {"s": 0.006, "p": 0.04}, "isotropic_a_MHz": {"HSE06": 588, "DD-PBE0": 604, "r²SCAN": 572, "PBEsol": 540}, "core's_part_of_a_in_HSE06_MHz": -60.8, "axial_b_MHz": {"HSE06": 107, "DD-PBE0": 109, "r²SCAN": 107, "PBEsol": 100}, "principal_values_in_HSE06_MHz": [802, 487, 473], "axis_of_b_in_HSE06": "0.65 0.41 0.64"}, {"nucleus": "¹³⁹La", "count": 1, "role": "the defect's own", "place_Å": "0.45 -1.14 -0.02", "from_the_nearest_atom_with_the_most_spin_Å": 3.09, "neighbours": "9 O at 2.15 to 3.05 Å and 1 F at 2.22 Å", "spin_on_each_atom": {"HSE06": 0.192, "DD-PBE0": 0.188, "r²SCAN": 0.208, "PBEsol": 0.199}, "spin_in_its_sphere_in_HSE06": {"s": 0.008, "p": 0.017, "d": 0.09, "f": 0.037}, "isotropic_a_MHz": {"HSE06": 362, "DD-PBE0": 361, "r²SCAN": 395, "PBEsol": 364}, "axial_b_MHz": {"HSE06": 37.8, "DD-PBE0": 38.3, "r²SCAN": 36.3, "PBEsol": 37.3}, "principal_values_in_HSE06_MHz": [438, 329, 319], "axis_of_b_in_HSE06": "0.88 -0.32 0.36"}, {"nucleus": "²⁷Al", "count": 1, "role": "the one with the most spin in HSE06", "place_Å": "-1.87 0.15 -1.60", "neighbours": "5 O at 1.81 to 2.03 Å", "spin_on_each_atom": {"HSE06": 0.33, "DD-PBE0": 0.335, "r²SCAN": 0.327, "PBEsol": 0.298}, "spin_in_its_sphere_in_HSE06": {"s": 0.072, "p": 0.071, "d": 0.021}, "isotropic_a_MHz": {"HSE06": 682, "DD-PBE0": 686, "r²SCAN": 665, "PBEsol": 661}, "axial_b_MHz": {"HSE06": 30.9, "DD-PBE0": 31.6, "r²SCAN": 30.7, "PBEsol": 27.1}, "principal_values_in_HSE06_MHz": [744, 652, 651], "axis_of_b_in_HSE06": "0.76 -0.10 0.64", "quadrupole_coupling_eQVzz/h_MHz": {"HSE06": -11.2, "DD-PBE0": -11.5, "r²SCAN": -11.1, "PBEsol": -9.41}, "η_in_HSE06": 0.23}, {"nucleus": "¹⁷O", "count": 1, "place_Å": "-2.59 -1.16 -0.23", "from_the_nearest_atom_with_the_most_spin_Å": 2.03, "neighbours": "4 Al at 1.86 to 2.07 Å", "spin_on_each_atom": {"HSE06": 0.075, "DD-PBE0": 0.075, "r²SCAN": 0.073, "PBEsol": 0.071}, "spin_in_its_sphere_in_HSE06": {"s": 0.011, "p": 0.035}, "isotropic_a_MHz": {"HSE06": -103, "DD-PBE0": -104, "r²SCAN": -104, "PBEsol": -105}, "core's_part_of_a_in_HSE06_MHz": 4.52, "axial_b_MHz": {"HSE06": -7.82, "DD-PBE0": -8.01, "r²SCAN": -7.75, "PBEsol": -7.1}, "principal_values_in_HSE06_MHz": [-119, -95.7, -95.5], "axis_of_b_in_HSE06": "0.79 0.60 -0.12", "quadrupole_coupling_eQVzz/h_MHz": {"HSE06": 2.67, "DD-PBE0": 2.66, "r²SCAN": 2.62, "PBEsol": 2.56}, "η_in_HSE06": 0.39}, {"nucleus": "¹⁷O", "count": 1, "place_Å": "-1.09 -1.40 -2.38", "from_the_nearest_atom_with_the_most_spin_Å": 1.9, "neighbours": "4 Al at 1.87 to 2.01 Å", "spin_on_each_atom": {"HSE06": 0.052, "DD-PBE0": 0.053, "r²SCAN": 0.05, "PBEsol": 0.049}, "spin_in_its_sphere_in_HSE06": {"s": 0.007, "p": 0.021}, "isotropic_a_MHz": {"HSE06": -65.2, "DD-PBE0": -65.7, "r²SCAN": -63.8, "PBEsol": -63.7}, "core's_part_of_a_in_HSE06_MHz": 2.75, "axial_b_MHz": {"HSE06": -5.06, "DD-PBE0": -5.2, "r²SCAN": -5.01, "PBEsol": -4.46}, "principal_values_in_HSE06_MHz": [-75.3, -60.3, -60.0], "axis_of_b_in_HSE06": "-0.02 0.77 0.63", "quadrupole_coupling_eQVzz/h_MHz": {"HSE06": 1.71, "DD-PBE0": 1.7, "r²SCAN": 1.67, "PBEsol": 1.65}, "η_in_HSE06": 0.36}, {"nucleus": "²⁷Al", "count": 1, "place_Å": "-1.96 0.21 1.19", "from_the_nearest_atom_with_the_most_spin_Å": 2.79, "neighbours": "5 O at 1.78 to 2.07 Å", "spin_on_each_atom": {"HSE06": 0.047, "DD-PBE0": 0.046, "r²SCAN": 0.044, "PBEsol": 0.049}, "spin_in_its_sphere_in_HSE06": {"s": 0.007, "p": 0.008, "d": 0.004}, "isotropic_a_MHz": {"HSE06": 61.6, "DD-PBE0": 58.4, "r²SCAN": 58.2, "PBEsol": 80.8}, "axial_b_MHz": {"HSE06": 4.97, "DD-PBE0": 4.93, "r²SCAN": 4.7, "PBEsol": 5.09}, "principal_values_in_HSE06_MHz": [71.6, 56.8, 56.5], "axis_of_b_in_HSE06": "-0.62 0.15 0.77", "quadrupole_coupling_eQVzz/h_MHz": {"HSE06": -4.74, "DD-PBE0": -4.79, "r²SCAN": -4.55, "PBEsol": -4.48}, "η_in_HSE06": 0.99}, {"nucleus": "¹⁷O", "count": 1, "place_Å": "-0.89 1.56 -2.40", "from_the_nearest_atom_with_the_most_spin_Å": 1.9, "neighbours": "4 Al at 1.86 to 1.98 Å", "spin_on_each_atom": {"HSE06": 0.037, "DD-PBE0": 0.037, "r²SCAN": 0.036, "PBEsol": 0.036}, "spin_in_its_sphere_in_HSE06": {"s": 0.006, "p": 0.018}, "isotropic_a_MHz": {"HSE06": -60.0, "DD-PBE0": -59.5, "r²SCAN": -59.8, "PBEsol": -63.9}, "core's_part_of_a_in_HSE06_MHz": 2.23, "axial_b_MHz": {"HSE06": -4.28, "DD-PBE0": -4.37, "r²SCAN": -4.3, "PBEsol": -3.93}, "principal_values_in_HSE06_MHz": [-68.6, -55.8, -55.7], "axis_of_b_in_HSE06": "0.04 0.72 -0.70", "quadrupole_coupling_eQVzz/h_MHz": {"HSE06": 2.25, "DD-PBE0": 2.24, "r²SCAN": 2.18, "PBEsol": 2.14}, "η_in_HSE06": 0.31}, {"nucleus": "¹⁷O", "count": 1, "place_Å": "-2.56 1.42 -0.20", "from_the_nearest_atom_with_the_most_spin_Å": 2.01, "neighbours": "4 Al at 1.87 to 2.01 Å", "spin_on_each_atom": {"HSE06": 0.033, "DD-PBE0": 0.033, "r²SCAN": 0.032, "PBEsol": 0.033}, "spin_in_its_sphere_in_HSE06": {"s": 0.005, "p": 0.018}, "isotropic_a_MHz": {"HSE06": -45.7, "DD-PBE0": -45.2, "r²SCAN": -46.2, "PBEsol": -49.3}, "core's_part_of_a_in_HSE06_MHz": 2.54, "axial_b_MHz": {"HSE06": -4.43, "DD-PBE0": -4.48, "r²SCAN": -4.44, "PBEsol": -4.11}, "principal_values_in_HSE06_MHz": [-54.5, -41.3, -41.1], "axis_of_b_in_HSE06": "-0.68 0.69 0.25", "quadrupole_coupling_eQVzz/h_MHz": {"HSE06": 2.32, "DD-PBE0": 2.32, "r²SCAN": 2.22, "PBEsol": 2.17}, "η_in_HSE06": 0.52}], "agreement_between_methods": {"about": "Each is against HSE06. The overlap is 1 − Σ|s − s′|/Σ(|s| + |s′|) over all atoms, and is 1 where their spins are the same. The counts and the mean are over the shells above that have a principal value of 5 MHz or more in HSE06, and the mean is of the changes' sizes, in the principal value whose axis lies nearest to that of HSE06's largest.", "DD-PBE0": {"overlap_of_the_atoms'_spins": 0.99, "shells_with_the_same_sign_of_a": "8 of 8", "same_strongest_shell": true, "mean_change_in_the_largest_principal_value_percent": 1}, "r²SCAN": {"overlap_of_the_atoms'_spins": 0.98, "shells_with_the_same_sign_of_a": "8 of 8", "same_strongest_shell": true, "mean_change_in_the_largest_principal_value_percent": 3}, "PBEsol": {"overlap_of_the_atoms'_spins": 0.95, "shells_with_the_same_sign_of_a": "8 of 8", "same_strongest_shell": true, "mean_change_in_the_largest_principal_value_percent": 7}}, "host_crystal": {"space_group": "R-3c", "primitive_cell_Å": ["-4.7596 0.0000 0.0000", "2.3798 -4.1219 0.0000", "-2.3798 1.3740 4.3321"], "supercell_matrix": [[-2, -3, -1], [0, 2, -1], [3, 0, -1]], "nearest_image_Å": 12.7}, "run_times": ["a rough start in PBEsol or PBEsol+U, an HSE06 relaxation, and the couplings in HSE06 and then in the three other methods, in VASP (190 atoms): 5,391 s on 16 vCPUs (Intel Xeon)."]}